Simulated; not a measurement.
{"formula": "Cu2ZnSiS4", "space_group": "Pmn2_1", "property": "the band gap in LAK, TASK, mTASK or HLE17, semilocal stand-ins for a hybrid", "method": {"name": "a meta-GGA made for gaps, starting from the crystal as relaxed in r²SCAN", "program": "VASP 6.6.1", "settings": {"functional": "mTASK"}, "run_in": "mTASK", "in_general": "Each meta-GGA is self-consistent on the ground state's structure and magnetic order, without spin–orbit coupling. Against measured gaps, our mean signed errors for s–p semiconductors and for insulators over 4.5 eV were: TASK +0.1 and −0.5 eV, mTASK +0.4 and +0.5, LAK −0.2 and −2.4, HLE17 −0.3 and −1.7, and r²SCAN −0.6 and −2.5. All were low for oxides with empty d shells, and TASK averaged −0.7 in oxides and fluorides. VASP gives the levels, and our own scripts find the band edges. Any check in GPAW calls Libxc through a wrapper of our own for LAK and HLE17, and makes some of its PAW files afresh."}, "structure": {"cell": {"a": 7.311, "b": 6.41, "c": 6.116}, "sites": [["Cu", "4b", 0.248, 0.1717, 0], ["Zn", "2a", 0, 0.3483, 0.4908], ["Si", "2a", 0, 0.6702, 0.9897], ["S", "2a", 0, 0.3553, 0.8738], ["S", "2a", 0, 0.6804, 0.3405], ["S", "4b", 0.2371, 0.8341, 0.8712]], "relaxed_in": "r²SCAN", "starting_structure": "a measured one from the Crystallography Open Database"}, "values": {"band_gap_in_mTASK_in_eV": 2.65, "excess_of_the_least_direct_gap_over_the_band_gap_in_mTASK_in_eV": 0}, "notes_on_the_results": {"notes": ["Band gap in mTASK, by VASP, on the structure that r²SCAN gave: 2.65 eV, direct, at Γ.", "Band gap in r²SCAN itself, by our DFT code in the ground state: 1.79 eV, direct, at Γ."]}, "run_times": {"this_calculation": ["VASP, mTASK ground state and band-edge search (16 atoms, 36 k-points): 17 min on 16 vCPUs (AMD EPYC)."]}}